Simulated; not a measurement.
{"formula": "LaAg2GaSn", "space_group": "P4/nmm", "property": "Bader charges", "method": {"name": "r²SCAN, with Bader's analysis of the density", "program": "our DFT code", "known_error": "In our tests on over 100 crystals, our DFT code's and VASP's mean charges of an element differed by 0.01 e in the median, and by about 0.3 e at most, in perchlorates, where our DFT code's match a calculation with all the electrons."}, "notes": ["Sites are numbered by element in the order of the structure's list, and are given only where an element's atoms differ by 0.05 e or more.", "A Bader charge is not an oxidation state: in a salt it's usually smaller, and in an alloy it also counts how the atoms share the space.", "Our own script averages the atoms' charges, and gives any maximum of the density on a bond between two like atoms of a non-metal or metalloid to those atoms.", "Electrons between the atoms, as in an electride, count as an atom's unless the density has a maximum there.", "The values leave out spin–orbit coupling."], "values": {"mean_charges_e": {"La": 1.55, "Ag": -0.6, "Ga": -0.05, "Sn": -0.3}, "charges_of_unlike_sites_e": {"Ag1": -0.41, "Ag2": -0.79}, "mean_basin_volumes_Å3": {"La": 24.3, "Ag": 22.5, "Ga": 19.0, "Sn": 26.1}}, "structure": {"origin_choice": 2, "cell": {"a": 4.546, "c": 11.064}, "sites": [["La", "2c", 0.25, 0.25, 0.2614], ["Ag", "2a", 0.75, 0.25, 0], ["Ag", "2c", 0.25, 0.25, 0.6147], ["Ga", "2b", 0.75, 0.25, 0.5], ["Sn", "2c", 0.25, 0.25, 0.8556]], "relaxed_in": "r²SCAN", "starting_structure": "a calculated one from the Open Quantum Materials Database"}, "ground_state": {"method": "r²SCAN", "program": "our DFT code", "energy_above_hull_meV_per_atom": 49, "magnetic_order": "none"}, "run_times": {"this_property": ["Our DFT code, r²SCAN single point with Bader charges (10 atoms, 384 k-points): 35 s on 4 vCPUs (AMD EPYC)."]}}